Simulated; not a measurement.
{"formula": "Ti3VN4", "space_group": "Cmmm", "property": "vacancy", "of": {"defect": "Ti vacancy", "site": ["Ti", "2a", 0, 0, 0], "charge": 0}, "method": {"name": "r²SCAN supercell, relaxed in a fixed cell", "program": "dft", "known_error": "In 25 pure metals the vacancy's energy was 0.3 eV from the measured one on average and up to 1.1 eV off; no alloy or metallic compound was checked, and of magnetic compounds only two oxides, whose O vacancies were 0.3 and 0.9 eV too high."}, "notes": ["It is in an antiferromagnetic supercell of 96 atoms that repeats every 10.3 Å.", "In the compound the chemical potential of Ti is at most its element's, and wherever it is lower, the vacancy costs less by as much.", "An element's sites are numbered in the order in which the structure lists them.", "The remaining notes are on the crystal's structure and ground state.", "r²SCAN can give a metal moments that are too large, or that the real one lacks, and can choose the wrong order."], "structure": {"cell": {"a": 5.97, "b": 8.435, "c": 2.982}, "sites": [["Ti", "2a", 0, 0, 0], ["Ti", "4f", 0.25, 0.25, 0.5], ["V", "2b", 0.5, 0, 0], ["N", "4h", 0.2469, 0, 0.5], ["N", "4i", 0, 0.2493, 0]], "relaxed_in": "r²SCAN", "starting_structure": "a calculated one from the Alexandria database"}, "values": {"formation_energy_with_its_atom_put_in_its_element_eV": 3.05, "the_same_with_no_atom_moved_eV": 4.17, "element_as": "ω-Ti (space group P6/mmm, lower in r²SCAN than its usual form)", "change_of_net_moment_muB": 1.0}, "ground_state": {"method": "r²SCAN", "program": "dft", "energy_above_hull_meV_per_atom": 10, "magnetic_order": "antiferromagnetic"}, "notes_on_the_results": {"notes": ["Of the sites that DFT relaxed, the cheapest is Ti1.", "Relaxing moves the nearest atoms: 6 N by 0.07 Å outwards.", "A learned potential (PET-OMat) finds the crystal itself ready to distort, which may be its own error, so DFT started from the undistorted crystal. Other minima weren't looked for, and one may be lower. Also relaxed: Ti2, 0.36 eV higher (its largest move is Ti's 0.10 Å). That comparison is only on the relaxation's coarser k-points."]}, "run_times": {"this_property": ["The learned potential PET-OMat, relaxations of a supercell with a vacancy (95 atoms, 2 defect positions): 33 s on 16 vCPUs (AMD EPYC).", "r²SCAN relaxation in a fixed cell, 3 runs (3×3×3 k-mesh, spin-polarised): from 2.3 min to 3.0 min (both of those: 95 atoms, 6 steps) on 16 vCPUs (Intel Xeon), summing to 8.0 min.", "r²SCAN single point, 3 runs (spin-polarised): from 2.5 min (95 atoms, 3×3×3 k-mesh) to 7.2 min (95 atoms, 192 k-points) on 16 vCPUs (Intel Xeon), summing to 13 min.", "r²SCAN single point (16 atoms, 162 k-points, spin-polarised): 29 s on 4 vCPUs (Intel Xeon).", "Together these used 5.8 vCPU-hours.", "Its runs, timed or not, include those on the perfect crystal, but not any shared ones behind its element's energy."]}}